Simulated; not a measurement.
{"material": "amorphous Ge₂₄Sb₈S₅₀Te₁₈", "nominal_atomic_percent": {"Ge": 24.0, "S": 50.0, "Sb": 8.0, "Te": 18.0}, "how_its_cells_were_made": "A learned potential (a NEP) cooled 6 melts of about 100 atoms (starting temperature 1200 K) at 0.7 K/ps, under 0.3 GPa, and another, PET-MAD, annealed them. VASP, in r²SCAN+rVV10 without spin, then relaxed each glass's atoms and volume at 0 K. The melts were cooled under a load, which was chosen to bring six trial glasses near their measured densities. So fast a quench leaves more disorder than a real glass has, and the composition may really crystallise or unmix.", "cell": "Number 1 of 6. One cell's values scatter about the glass's.", "atoms_in_the_cell": {"Ge": 24, "S": 50, "Sb": 8, "Te": 18}, "structure": {"method": "A learned potential's quench, last relaxed in r²SCAN+rVV10 by our DFT code.", "cubic_cell_side_angstrom": 14.255, "positions_angstrom": {"Ge": [[10.29, 0.13, 2.05], [5.8, 1.11, 9.15], [12.57, 8.01, 6.53], [14.07, 4.46, 13.68], [10.43, 6.85, 9.16], [0.54, 11.8, 11.37], [8.65, 0.69, 5.16], [11.42, 3.42, 1.39], [11.66, 6.78, 0.33], [0.88, 2.95, 8.14], [11.91, 12.57, 11.18], [4.58, 10.78, 1.57], [2.42, 2.5, 0.38], [5.42, 7.72, 9.32], [10.9, 8.62, 3.18], [9.02, 13.27, 11.19], [2.07, 5.96, 9.21], [0.9, 5.58, 5.75], [3.06, 4.79, 3.05], [7.3, 8.13, 10.89], [6.32, 2.96, 11.55], [13.08, 4.87, 10.44], [5.35, 4.25, 0.4], [12.72, 11.15, 5.46]], "S": [[4.81, 1.32, 11.16], [12.96, 6.01, 5.64], [11.04, 1.46, 0.39], [2.23, 2.76, 2.63], [1.13, 0.84, 14.06], [10.06, 11.31, 11.24], [8.9, 8.07, 2.47], [12.17, 8.13, 8.69], [3.94, 5.81, 1.23], [0.4, 6.45, 10.63], [7.13, 4.39, 1.7], [13.11, 3.94, 8.45], [10.83, 0.29, 10.91], [13.36, 11.96, 9.62], [10.71, 8.66, 5.44], [10.65, 3.67, 3.43], [11.97, 0.04, 3.52], [1.42, 6.2, 3.65], [1.24, 3.4, 5.93], [3.5, 11.56, 14.05], [6.36, 9.59, 0.95], [2.23, 13.23, 11.23], [4.64, 2.14, 0.22], [2.57, 3.83, 9.31], [10.15, 1.87, 6.32], [5.21, 9.85, 8.55], [0.34, 9.87, 0.51], [5.82, 6.42, 7.61], [9.62, 5.55, 7.6], [0.76, 0.86, 8.56], [5.53, 4.89, 12.48], [14.09, 9.58, 6.5], [13.62, 6.63, 13.53], [3.59, 7.08, 10.44], [13.24, 12.26, 12.94], [8.44, 1.0, 2.94], [11.0, 5.57, 10.89], [6.84, 10.13, 11.88], [3.34, 9.16, 2.5], [10.4, 4.93, 0.13], [4.62, 4.79, 4.59], [13.05, 3.29, 12.06], [12.33, 7.09, 2.46], [2.0, 4.29, 13.35], [2.01, 6.9, 7.18], [1.52, 9.82, 11.35], [13.6, 3.77, 1.48], [8.98, 8.57, 9.47], [6.39, 9.3, 4.67], [7.95, 5.39, 4.91]], "Sb": [[5.39, 11.4, 10.42], [12.03, 2.16, 4.78], [5.49, 11.41, 5.54], [6.26, 6.14, 3.28], [8.03, 7.18, 6.59], [2.42, 9.34, 13.62], [0.99, 9.94, 2.88], [7.79, 10.29, 2.82]], "Te": [[7.42, 13.13, 9.05], [7.22, 3.24, 9.09], [8.09, 6.79, 12.95], [10.01, 12.13, 0.71], [1.39, 12.76, 3.0], [11.78, 11.03, 2.64], [8.27, 2.26, 13.12], [0.32, 13.24, 5.48], [2.18, 12.25, 7.39], [9.03, 12.38, 5.52], [4.62, 0.67, 6.83], [11.12, 12.31, 7.28], [6.57, 2.2, 5.7], [5.47, 12.76, 3.0], [2.97, 10.23, 5.72], [0.97, 1.01, 11.51], [10.3, 8.55, 13.27], [7.59, 13.9, 13.28]]}}, "density": {"method": "The volume that VASP's r²SCAN+rVV10 gave after the learned potential's quench.", "known_error": "It was about 4% under the measured density in 32 chalcogenide glasses and films.", "g_per_cm3": 3.79}, "thermal_conductivity": {"method": "Calculated by the harmonic theory of Allen and Feldman, in r²SCAN+rVV10 without spin, by our plane-wave PAW DFT code. That relaxed the cell's atoms again at its volume, to 0.003 eV/Å, and found its force constants by perturbation theory, at 300 eV and Γ. They were interpolated to 4×4×4 wavevectors, with the long-ranged forces of the Born charges. A mode's diffusivity sums its couplings to the others by the heat flux, and we gave that sum's delta function a Gaussian's standard deviation of 0.5 meV, which is four spacings of the lower half of the modes. The modes have Bose–Einstein statistics, and the structure is frozen at every temperature. Anharmonicity, the long free paths of sound waves, any electrons' heat and a film's interfaces are left out.", "known_error": "It usually reads low, and it failed its check on changes. For about 35 chalcogenide glasses and films at room temperature, it gave a median of about 0.75 of the measured value, and 0.6 to 1.15 for eight in ten. Most bulk selenides read about 0.7, as did Ge₂Sb₂Te₅, the best-measured film, while one laboratory's films and two Te-rich glasses mostly read high. It followed the changes among bulk Ge–Ga–Se glasses, but among like tellurides it did worse than assuming none. Other temperatures are unchecked, and many such glasses soften or crystallise below 600 K.", "cautions": ["Some of these results are doubtful; see the notes after them."], "at_300_k_w_per_m_k": 0.173, "along_x_y_and_z_at_300_k_w_per_m_k": [0.201, 0.129, 0.19], "by_temperature_w_per_m_k": {"100 K": 0.144, "150 K": 0.159, "200 K": 0.166, "250 K": 0.171, "300 K": 0.173, "400 K": 0.176, "500 K": 0.178, "600 K": 0.179}, "notes_on_the_results": {"cautions": ["In this cell, some interpolated modes away from Γ are imaginary, and are left out."]}}, "dielectric_response": {"method": "Perturbation theory in r²SCAN+rVV10 by our DFT code, on one shifted k-point, with the ions' part from the harmonic modes at Γ. One soft mode can dominate that part in a cell.", "known_error": "These weren't checked against measurements, and defect levels in a quenched cell's gap can inflate them. In 99 chalcogenide cells the electronic constant was a median 6% above that of a method in VASP, and the static one 9%.", "electronic_dielectric_constant": 6.85, "static_dielectric_constant": 11.2, "mean_born_charges_e": {"Ge": 2.61, "S": -1.62, "Sb": 2.66, "Te": -0.16}}, "run_times": ["r²SCAN+rVV10 relaxation, perturbation theory with a field and Allen–Feldman sums in our DFT code (100 atoms): 801 s on 16 vCPUs (AMD EPYC)."]}